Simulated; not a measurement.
{"material": "amorphous Ga₀.₆Si₀.₄O₁.₄₆N₀.₁₆ on 4H-SiC", "family": "amorphous insulators on GaN and silicon carbide", "design": {"channel": "4H-SiC", "host": "Ga", "guest": "Si", "share": 0.4, "nitrogen": 0.1}, "what": "one periodic stack of amorphous Ga₀.₆Si₀.₄O₁.₄₆N₀.₁₆ and 4H-SiC(0001), with two interfaces", "formula": "Ga26C120H24N8O73Si137", "method": "Quenched from the melt with the learned potential PET-MAD, and partly relaxed in r²SCAN with the channel's inner planes held. The barriers use this stack's line-up, HSE06 edges for the channel, and dielectric-dependent PBE0 edges for the vibrating glass. The channel is two mirrored halves, whose backs are capped with hydrogen and face each other across a gap.", "check_against_measurements": {"summary": "Barriers for holes were compared with 18 photoemission values from three groups, mostly of simple oxides on GaN. A change of insulator within one group's values was 0.63 eV off, against 1.03 eV for predicting no change, but among the metal oxides alone it was hardly better than predicting no change. Barriers for electrons failed the same check (1.6 eV off, no better than no change), and oxynitrides, the interface's own dipole and the other properties are unchecked.", "properties": {"barrier for holes": {"bar": "missed, with an error in a change of 0.63 eV, where 0.5 was allowed and predicting no change gives 1.03", "least_change_taken_as_resolved": "0.65 eV"}}, "failed": {"barrier for electrons": "an error in a change of 1.63 eV, against a bar of 0.50 and 1.60 for predicting no change"}}, "known_limit": "Against 12 measured cases on GaN and SiC, ten of this method's conduction edges were within about 0.8 eV, as often high as low. MgO's was about 3 eV too low, and that of an oxide of Al and Ti 1.5 eV too high. So a change in the barrier for electrons between insulators was no better than predicting none.", "caveats": ["By our own rule, a cell is partly crystallised if its cations' strongest Bragg peak is over half a perfect crystal's. Glassy ones have 0.15 to 0.4 of it, and some lie between.", "The hybrid's gaps of these glasses can miss those of real films by about 2 eV either way. Silica's is 9.9 eV against a measured 8.9 (Afanas'ev and Stesmans, 2000), and MgO's barriers on GaN are 2.3 eV for holes and 0.1 for electrons, against a measured 1.2 and 2.8 (Supardan and colleagues, 2019)."], "quench_ps": 14.1, "partly_crystallised": false, "strongest_bragg_peak_of_the_cations": 0.276, "barriers_ev": {"electrons": 0.115, "holes": 2.461}, "r2scan_gap_at_one_k_point_ev": 2.341, "largest_force_left_ev_angstrom": 0.063, "structure_from_learned_potential": {"lattice_angstrom": [[9.228, 5.328, 0.0], [-9.228, 5.328, 0.0], [0.0, 0.0, 46.226]], "sites_fractional": [["Si", 0.0026, 0.5063, 0.5933], ["Si", 0.1657, 0.832, 0.5946], ["Si", 0.0082, 0.0104, 0.5938], ["Si", 0.1649, 0.3408, 0.5924], ["Si", 0.3372, 0.6726, 0.5934], ["Si", 0.3347, 0.1694, 0.5922], ["Si", 0.4985, 0.5038, 0.5911], ["Si", 0.6722, 0.8414, 0.5934], ["Si", 0.4998, 0.9995, 0.5937], ["Si", 0.6678, 0.3383, 0.5926], ["Si", 0.8289, 0.6666, 0.5929], ["Si", 0.8368, 0.1731, 0.595], ["C", 0.1694, 0.6708, 0.5793], ["C", 0.3332, 0.0009, 0.5803], ["C", 0.1712, 0.1742, 0.5793], ["C", 0.3327, 0.5043, 0.5792], ["C", 0.5034, 0.838, 0.5795], ["C", 0.4992, 0.335, 0.5784], ["C", 0.6665, 0.672, 0.5787], ["C", 0.8394, 0.0072, 0.5803], ["C", 0.6663, 0.168, 0.5808], ["C", 0.8346, 0.5035, 0.579], ["C", 0.9999, 0.8368, 0.5812], ["C", 0.9981, 0.3372, 0.5788], ["Si", 0.1669, 0.6673, 0.5387], ["Si", 0.3334, 0.9997, 0.5388], ["Si", 0.1674, 0.1681, 0.5383], ["Si", 0.3328, 0.5008, 0.5384], ["Si", 0.5005, 0.8343, 0.5386], ["Si", 0.4996, 0.3331, 0.538], ["Si", 0.6669, 0.6679, 0.5383], ["Si", 0.8347, 0.0015, 0.539], ["Si", 0.6668, 0.1668, 0.5391], ["Si", 0.8337, 0.5004, 0.5385], ["Si", 0.9997, 0.8337, 0.5392], ["Si", 0.999, 0.3337, 0.5385], ["C", 0.1667, 0.5, 0.5249], ["C", 0.3333, 0.8333, 0.5249], ["C", 0.1667, 1.0, 0.5249], ["C", 0.3333, 0.3333, 0.5249], ["C", 0.5, 0.6667, 0.5249], ["C", 0.5, 0.1667, 0.5249], ["C", 0.6667, 0.5, 0.5249], ["C", 0.8333, 0.8333, 0.5249], ["C", 0.6667, 1.0, 0.5249], ["C", 0.8333, 0.3333, 0.5249], ["C", 0.0, 0.6667, 0.5249], ["C", 0.0, 0.1667, 0.5249], ["Si", 0.1667, 0.5, 0.4839], ["Si", 0.3333, 0.8333, 0.4839], ["Si", 0.1667, 1.0, 0.4839], ["Si", 0.3333, 0.3333, 0.4839], ["Si", 0.5, 0.6667, 0.4839], ["Si", 0.5, 0.1667, 0.4839], ["Si", 0.6667, 0.5, 0.4839], ["Si", 0.8333, 0.8333, 0.4839], ["Si", 0.6667, 1.0, 0.4839], ["Si", 0.8333, 0.3333, 0.4839], ["Si", 0.0, 0.6667, 0.4839], ["Si", 0.0, 0.1667, 0.4839], ["C", 0.1667, 0.6667, 0.4703], ["C", 0.3333, 0.0, 0.4703], ["C", 0.1667, 0.1667, 0.4703], ["C", 0.3333, 0.5, 0.4703], ["C", 0.5, 0.8333, 0.4703], ["C", 0.5, 0.3333, 0.4703], ["C", 0.6667, 0.6667, 0.4703], ["C", 0.8333, 0.0, 0.4703], ["C", 0.6667, 0.1667, 0.4703], ["C", 0.8333, 0.5, 0.4703], ["C", 0.0, 0.8333, 0.4703], ["C", 0.0, 0.3333, 0.4703], ["Si", 0.1667, 0.6667, 0.4294], ["Si", 0.3333, 0.0, 0.4294], ["Si", 0.1667, 0.1667, 0.4294], ["Si", 0.3333, 0.5, 0.4294], ["Si", 0.5, 0.8333, 0.4294], ["Si", 0.5, 0.3333, 0.4294], ["Si", 0.6667, 0.6667, 0.4294], ["Si", 0.8333, 0.0, 0.4294], ["Si", 0.6667, 0.1667, 0.4294], ["Si", 0.8333, 0.5, 0.4294], ["Si", 0.0, 0.8333, 0.4294], ["Si", 0.0, 0.3333, 0.4294], ["C", 1.0, 0.5, 0.4159], ["C", 0.1667, 0.8333, 0.4159], ["C", 0.0, 0.0, 0.4159], ["C", 0.1667, 0.3333, 0.4159], ["C", 0.3333, 0.6667, 0.4159], ["C", 0.3333, 0.1667, 0.4159], ["C", 0.5, 0.5, 0.4159], ["C", 0.6667, 0.8333, 0.4159], ["C", 0.5, 1.0, 0.4159], ["C", 0.6667, 0.3333, 0.4159], ["C", 0.8333, 0.6667, 0.4159], ["C", 0.8333, 0.1667, 0.4159], ["Si", 1.0, 0.5, 0.375], ["Si", 0.1667, 0.8333, 0.375], ["Si", 0.0, 0.0, 0.375], ["Si", 0.1667, 0.3333, 0.375], ["Si", 0.3333, 0.6667, 0.375], ["Si", 0.3333, 0.1667, 0.375], ["Si", 0.5, 0.5, 0.375], ["Si", 0.6667, 0.8333, 0.375], ["Si", 0.5, 1.0, 0.375], ["Si", 0.6667, 0.3333, 0.375], ["Si", 0.8333, 0.6667, 0.375], ["Si", 0.8333, 0.1667, 0.375], ["C", 0.1667, 0.6667, 0.3613], ["C", 0.3333, 0.0, 0.3613], ["C", 0.1667, 0.1667, 0.3613], ["C", 0.3333, 0.5, 0.3613], ["C", 0.5, 0.8333, 0.3613], ["C", 0.5, 0.3333, 0.3613], ["C", 0.6667, 0.6667, 0.3613], ["C", 0.8333, 0.0, 0.3613], ["C", 0.6667, 0.1667, 0.3613], ["C", 0.8333, 0.5, 0.3613], ["C", 0.0, 0.8333, 0.3613], ["C", 0.0, 0.3333, 0.3613], ["H", 0.1667, 0.6667, 0.3382], ["H", 0.3333, 0.0, 0.3382], ["H", 0.1667, 0.1667, 0.3382], ["H", 0.3333, 0.5, 0.3382], ["H", 0.5, 0.8333, 0.3382], ["H", 0.5, 0.3333, 0.3382], ["H", 0.6667, 0.6667, 0.3382], ["H", 0.8333, 0.0, 0.3382], ["H", 0.6667, 0.1667, 0.3382], ["H", 0.8333, 0.5, 0.3382], ["H", 0.0, 0.8333, 0.3382], ["H", 0.0, 0.3333, 0.3382], ["Si", 0.0002, 0.5014, 0.0006], ["Si", 0.1683, 0.8332, 0.0014], ["Si", 0.0021, 0.0027, 0.0023], ["Si", 0.166, 0.335, 0.0003], ["Si", 0.3312, 0.6658, 0.0008], ["Si", 0.3288, 0.1675, 0.9993], ["Si", 0.5011, 0.5057, 0.9984], ["Si", 0.6742, 0.8381, 0.9998], ["Si", 0.5012, 0.0026, 0.9986], ["Si", 0.6676, 0.3326, 0.9984], ["Si", 0.8352, 0.6669, 0.0], ["Si", 0.8328, 0.1656, 0.0011], ["C", 0.1673, 0.6666, 0.015], ["C", 0.3345, 0.0024, 0.013], ["C", 0.167, 0.1696, 0.0145], ["C", 0.3341, 0.5016, 0.0136], ["C", 0.5019, 0.8341, 0.0115], ["C", 0.4999, 0.3355, 0.0117], ["C", 0.6685, 0.6691, 0.0132], ["C", 0.8343, 0.0011, 0.0153], ["C", 0.6664, 0.1667, 0.0134], ["C", 0.8329, 0.499, 0.0133], ["C", 0.002, 0.8344, 0.0138], ["C", 0.9987, 0.334, 0.0134], ["Si", 0.1668, 0.6664, 0.0552], ["Si", 0.3339, 0.0009, 0.0542], ["Si", 0.1671, 0.1675, 0.0549], ["Si", 0.3337, 0.5003, 0.0544], ["Si", 0.5006, 0.8335, 0.0539], ["Si", 0.5001, 0.3339, 0.0535], ["Si", 0.6667, 0.667, 0.0542], ["Si", 0.8331, 0.9999, 0.0553], ["Si", 0.6664, 0.1668, 0.0542], ["Si", 0.8329, 0.4994, 0.0542], ["Si", 0.0003, 0.8333, 0.0547], ["Si", 0.9996, 0.3335, 0.0545], ["C", 0.1667, 0.5, 0.068], ["C", 0.3333, 0.8333, 0.068], ["C", 0.1667, 1.0, 0.068], ["C", 0.3333, 0.3333, 0.068], ["C", 0.5, 0.6667, 0.068], ["C", 0.5, 0.1667, 0.068], ["C", 0.6667, 0.5, 0.068], ["C", 0.8333, 0.8333, 0.068], ["C", 0.6667, 1.0, 0.068], ["C", 0.8333, 0.3333, 0.068], ["C", 0.0, 0.6667, 0.068], ["C", 0.0, 0.1667, 0.068], ["Si", 0.1667, 0.5, 0.1089], ["Si", 0.3333, 0.8333, 0.1089], ["Si", 0.1667, 1.0, 0.1089], ["Si", 0.3333, 0.3333, 0.1089], ["Si", 0.5, 0.6667, 0.1089], ["Si", 0.5, 0.1667, 0.1089], ["Si", 0.6667, 0.5, 0.1089], ["Si", 0.8333, 0.8333, 0.1089], ["Si", 0.6667, 1.0, 0.1089], ["Si", 0.8333, 0.3333, 0.1089], ["Si", 0.0, 0.6667, 0.1089], ["Si", 0.0, 0.1667, 0.1089], ["C", 0.1667, 0.6667, 0.1226], ["C", 0.3333, 0.0, 0.1226], ["C", 0.1667, 0.1667, 0.1226], ["C", 0.3333, 0.5, 0.1226], ["C", 0.5, 0.8333, 0.1226], ["C", 0.5, 0.3333, 0.1226], ["C", 0.6667, 0.6667, 0.1226], ["C", 0.8333, 0.0, 0.1226], ["C", 0.6667, 0.1667, 0.1226], ["C", 0.8333, 0.5, 0.1226], ["C", 0.0, 0.8333, 0.1226], ["C", 0.0, 0.3333, 0.1226], ["Si", 0.1667, 0.6667, 0.1634], ["Si", 0.3333, 0.0, 0.1634], ["Si", 0.1667, 0.1667, 0.1634], ["Si", 0.3333, 0.5, 0.1634], ["Si", 0.5, 0.8333, 0.1634], ["Si", 0.5, 0.3333, 0.1634], ["Si", 0.6667, 0.6667, 0.1634], ["Si", 0.8333, 0.0, 0.1634], ["Si", 0.6667, 0.1667, 0.1634], ["Si", 0.8333, 0.5, 0.1634], ["Si", 0.0, 0.8333, 0.1634], ["Si", 0.0, 0.3333, 0.1634], ["C", 1.0, 0.5, 0.1769], ["C", 0.1667, 0.8333, 0.1769], ["C", 0.0, 0.0, 0.1769], ["C", 0.1667, 0.3333, 0.1769], ["C", 0.3333, 0.6667, 0.1769], ["C", 0.3333, 0.1667, 0.1769], ["C", 0.5, 0.5, 0.1769], ["C", 0.6667, 0.8333, 0.1769], ["C", 0.5, 1.0, 0.1769], ["C", 0.6667, 0.3333, 0.1769], ["C", 0.8333, 0.6667, 0.1769], ["C", 0.8333, 0.1667, 0.1769], ["Si", 1.0, 0.5, 0.2179], ["Si", 0.1667, 0.8333, 0.2179], ["Si", 0.0, 0.0, 0.2179], ["Si", 0.1667, 0.3333, 0.2179], ["Si", 0.3333, 0.6667, 0.2179], ["Si", 0.3333, 0.1667, 0.2179], ["Si", 0.5, 0.5, 0.2179], ["Si", 0.6667, 0.8333, 0.2179], ["Si", 0.5, 1.0, 0.2179], ["Si", 0.6667, 0.3333, 0.2179], ["Si", 0.8333, 0.6667, 0.2179], ["Si", 0.8333, 0.1667, 0.2179], ["C", 0.1667, 0.6667, 0.2315], ["C", 0.3333, 0.0, 0.2315], ["C", 0.1667, 0.1667, 0.2315], ["C", 0.3333, 0.5, 0.2315], ["C", 0.5, 0.8333, 0.2315], ["C", 0.5, 0.3333, 0.2315], ["C", 0.6667, 0.6667, 0.2315], ["C", 0.8333, 0.0, 0.2315], ["C", 0.6667, 0.1667, 0.2315], ["C", 0.8333, 0.5, 0.2315], ["C", 0.0, 0.8333, 0.2315], ["C", 0.0, 0.3333, 0.2315], ["H", 0.1667, 0.6667, 0.2547], ["H", 0.3333, 0.0, 0.2547], ["H", 0.1667, 0.1667, 0.2547], ["H", 0.3333, 0.5, 0.2547], ["H", 0.5, 0.8333, 0.2547], ["H", 0.5, 0.3333, 0.2547], ["H", 0.6667, 0.6667, 0.2547], ["H", 0.8333, 0.0, 0.2547], ["H", 0.6667, 0.1667, 0.2547], ["H", 0.8333, 0.5, 0.2547], ["H", 0.0, 0.8333, 0.2547], ["H", 0.0, 0.3333, 0.2547], ["Ga", 0.6589, 0.7695, 0.8861], ["Ga", 0.9382, 0.6086, 0.8361], ["O", 0.87, 0.8726, 0.7749], ["O", 0.8026, 0.2313, 0.7045], ["O", 0.0273, 0.0095, 0.8711], ["O", 0.9733, 0.6206, 0.6852], ["O", 0.0271, 0.5, 0.844], ["O", 0.0068, 0.9424, 0.7249], ["O", 0.1708, 0.8115, 0.9662], ["O", 0.8663, 0.1499, 0.8208], ["Ga", 0.4812, 0.7448, 0.8311], ["Ga", 0.1829, 0.5887, 0.8152], ["O", 0.367, 0.7186, 0.7976], ["O", 0.1656, 0.6846, 0.9172], ["O", 0.7305, 0.7217, 0.7269], ["O", 0.8597, 0.7972, 0.677], ["O", 0.7555, 0.7262, 0.9108], ["O", 0.3025, 0.6535, 0.9638], ["N", 0.6501, 0.3471, 0.6293], ["Si", 0.2032, 0.3422, 0.8896], ["O", 0.1111, 0.3998, 0.8001], ["Ga", 0.9942, 0.3143, 0.8378], ["O", 0.8992, 0.0518, 0.9187], ["O", 0.2114, 0.9402, 0.8239], ["O", 0.03, 0.2521, 0.731], ["O", 0.9467, 0.6992, 0.7491], ["Si", 0.8756, 0.1307, 0.7151], ["O", 0.6279, 0.5068, 0.6744], ["O", 0.3169, 0.5018, 0.7125], ["Si", 0.7728, 0.7655, 0.8006], ["Ga", 0.5815, 0.1626, 0.9403], ["O", 0.7972, 0.6371, 0.6276], ["N", 0.0119, 0.5031, 0.6303], ["O", 0.5758, 0.1745, 0.7382], ["O", 0.7122, 0.8607, 0.9633], ["O", 0.3161, 0.3794, 0.8636], ["Ga", 0.9516, 0.4633, 0.7063], ["O", 0.2339, 0.2532, 0.9155], ["N", 0.0307, 0.2594, 0.8761], ["O", 0.2666, 0.5018, 0.9076], ["Si", 0.1587, 0.6669, 0.952], ["O", 0.1475, 0.3454, 0.6276], ["O", 0.7619, 0.9696, 0.873], ["O", 0.1645, 0.8255, 0.6297], ["O", 0.0455, 0.389, 0.6778], ["Si", 0.6571, 0.2521, 0.7087], ["O", 0.679, 0.8597, 0.6284], ["O", 0.6063, 0.8885, 0.6797], ["Ga", 0.1062, 0.6719, 0.6545], ["O", 0.5767, 0.0379, 0.7832], ["O", 0.6875, 0.5984, 0.7897], ["O", 0.1588, 0.9743, 0.9206], ["Ga", 0.633, 0.8312, 0.717], ["O", 0.3489, 0.6819, 0.6283], ["O", 0.5372, 0.1742, 0.6844], ["Si", 0.4879, 0.4631, 0.8566], ["O", 0.1694, 0.3448, 0.9655], ["Si", 0.6379, 0.4449, 0.8069], ["Ga", 0.7858, 0.0092, 0.6542], ["Ga", 0.3725, 0.9815, 0.8436], ["O", 0.5027, 0.0045, 0.9634], ["O", 0.8328, 0.665, 0.9653], ["Ga", 0.0237, 0.3677, 0.7637], ["O", 0.826, 0.2825, 0.7683], ["O", 0.7573, 0.4289, 0.7133], ["O", 0.6455, 0.1571, 0.9021], ["Ga", 0.5208, 0.1748, 0.6463], ["O", 0.0213, 0.7453, 0.8671], ["O", 0.0202, 0.5229, 0.965], ["Si", 0.646, 0.5, 0.6406], ["Si", 0.0829, 0.6852, 0.7609], ["O", 0.7583, 0.0029, 0.7351], ["O", 0.3288, 0.1541, 0.6299], ["O", 0.603, 0.3085, 0.7864], ["O", 0.5761, 0.4363, 0.8819], ["O", 0.2756, 0.7332, 0.6803], ["Ga", 0.545, 0.2528, 0.8844], ["Ga", 0.6855, 0.021, 0.8153], ["O", 0.475, 0.1722, 0.851], ["Si", 0.2735, 0.1356, 0.9297], ["Ga", 0.2796, 0.6474, 0.7165], ["Ga", 0.1778, 0.3415, 0.6966], ["O", 0.2388, 0.2594, 0.6708], ["N", 0.5009, 0.5312, 0.9613], ["Ga", 0.3129, 0.6942, 0.8886], ["O", 0.1393, 0.9911, 0.6751], ["N", 0.5304, 0.9411, 0.8419], ["Ga", 0.4443, 0.8164, 0.656], ["O", 0.0549, 0.6407, 0.7957], ["N", 0.9223, 0.0681, 0.6854], ["Si", 0.8873, 0.812, 0.7443], ["O", 0.883, 0.7725, 0.8257], ["O", 0.6715, 0.3222, 0.9633], ["N", 0.8536, 0.1877, 0.6327], ["O", 0.0419, 0.0438, 0.6291], ["Ga", 0.3222, 0.4827, 0.9453], ["O", 0.7568, 0.466, 0.8305], ["O", 0.4392, 0.1855, 0.9192], ["Si", 0.1845, 0.118, 0.6512], ["Ga", 0.682, 0.6515, 0.9448], ["Si", 0.654, 0.2088, 0.7695], ["Ga", 0.5885, 0.9871, 0.8812], ["Si", 0.9833, 0.9461, 0.6899], ["O", 0.9941, 0.0114, 0.9671], ["Ga", 0.4172, 0.8568, 0.7682], ["O", 0.5069, 0.5022, 0.6261], ["O", 0.6655, 0.8286, 0.8098], ["O", 0.3038, 0.158, 0.9644], ["Si", 0.9336, 0.076, 0.8838], ["Si", 0.8605, 0.0176, 0.9518], ["O", 0.8317, 0.1429, 0.9656], ["Ga", 0.054, 0.9085, 0.8435], ["O", 0.4953, 0.9981, 0.631], ["O", 0.4571, 0.7825, 0.7352], ["N", 0.0854, 0.5448, 0.7397], ["O", 0.3025, 0.6361, 0.8502], ["Ga", 0.7931, 0.6183, 0.6936], ["O", 0.3243, 0.8837, 0.8813], ["O", 0.4928, 0.4178, 0.8236], ["O", 0.5108, 0.8031, 0.9001], ["Ga", 0.1447, 0.8335, 0.8975], ["O", 0.5589, 0.6442, 0.8557], ["O", 0.2406, 0.8271, 0.7563], ["Si", 0.0076, 0.3507, 0.6425]]}, "structure_after_r2scan": {"lattice_angstrom": [[9.228, 5.328, 0.0], [-9.228, 5.328, 0.0], [0.0, 0.0, 46.226]], "sites_fractional": [["Si", 0.002, 0.5025, 0.593], ["Si", 0.1647, 0.8283, 0.5944], ["Si", 0.0069, 0.0057, 0.5935], ["Si", 0.1645, 0.3367, 0.5921], ["Si", 0.3363, 0.6692, 0.5929], ["Si", 0.3333, 0.1655, 0.5919], ["Si", 0.4976, 0.5005, 0.5911], ["Si", 0.6705, 0.8374, 0.5931], ["Si", 0.4987, 0.9961, 0.5933], ["Si", 0.6663, 0.3348, 0.5923], ["Si", 0.8277, 0.6628, 0.5927], ["Si", 0.8354, 0.169, 0.5946], ["C", 0.1685, 0.6676, 0.5791], ["C", 0.3323, 0.9978, 0.5802], ["C", 0.1701, 0.1707, 0.5793], ["C", 0.332, 0.501, 0.5792], ["C", 0.5026, 0.835, 0.5792], ["C", 0.498, 0.3321, 0.5783], ["C", 0.6656, 0.669, 0.5787], ["C", 0.8383, 0.0035, 0.5802], ["C", 0.6657, 0.1652, 0.5807], ["C", 0.8342, 0.5005, 0.5789], ["C", 0.9988, 0.8333, 0.5811], ["C", 0.9976, 0.3338, 0.5786], ["Si", 0.1668, 0.6667, 0.5386], ["Si", 0.3331, 0.9991, 0.5387], ["Si", 0.1674, 0.1676, 0.5383], ["Si", 0.3328, 0.5001, 0.5383], ["Si", 0.5004, 0.8337, 0.5385], ["Si", 0.4992, 0.3326, 0.538], ["Si", 0.6666, 0.6675, 0.5383], ["Si", 0.8346, 0.0008, 0.5389], ["Si", 0.6667, 0.1662, 0.539], ["Si", 0.8336, 0.4999, 0.5384], ["Si", 0.9994, 0.8329, 0.5392], ["Si", 0.9989, 0.3331, 0.5384], ["C", 0.1667, 0.5, 0.5249], ["C", 0.3333, 0.8333, 0.5249], ["C", 0.1667, 1.0, 0.5249], ["C", 0.3333, 0.3333, 0.5249], ["C", 0.5, 0.6667, 0.5249], ["C", 0.5, 0.1667, 0.5249], ["C", 0.6667, 0.5, 0.5249], ["C", 0.8333, 0.8333, 0.5249], ["C", 0.6667, 1.0, 0.5249], ["C", 0.8333, 0.3333, 0.5249], ["C", 0.0, 0.6667, 0.5249], ["C", 0.0, 0.1667, 0.5249], ["Si", 0.1667, 0.5, 0.4839], ["Si", 0.3333, 0.8333, 0.4839], ["Si", 0.1667, 1.0, 0.4839], ["Si", 0.3333, 0.3333, 0.4839], ["Si", 0.5, 0.6667, 0.4839], ["Si", 0.5, 0.1667, 0.4839], ["Si", 0.6667, 0.5, 0.4839], ["Si", 0.8333, 0.8333, 0.4839], ["Si", 0.6667, 1.0, 0.4839], ["Si", 0.8333, 0.3333, 0.4839], ["Si", 0.0, 0.6667, 0.4839], ["Si", 0.0, 0.1667, 0.4839], ["C", 0.1667, 0.6667, 0.4703], ["C", 0.3333, 0.0, 0.4703], ["C", 0.1667, 0.1667, 0.4703], ["C", 0.3333, 0.5, 0.4703], ["C", 0.5, 0.8333, 0.4703], ["C", 0.5, 0.3333, 0.4703], ["C", 0.6667, 0.6667, 0.4703], ["C", 0.8333, 0.0, 0.4703], ["C", 0.6667, 0.1667, 0.4703], ["C", 0.8333, 0.5, 0.4703], ["C", 0.0, 0.8333, 0.4703], ["C", 0.0, 0.3333, 0.4703], ["Si", 0.1667, 0.6667, 0.4294], ["Si", 0.3333, 0.0, 0.4294], ["Si", 0.1667, 0.1667, 0.4294], ["Si", 0.3333, 0.5, 0.4294], ["Si", 0.5, 0.8333, 0.4294], ["Si", 0.5, 0.3333, 0.4294], ["Si", 0.6667, 0.6667, 0.4294], ["Si", 0.8333, 0.0, 0.4294], ["Si", 0.6667, 0.1667, 0.4294], ["Si", 0.8333, 0.5, 0.4294], ["Si", 0.0, 0.8333, 0.4294], ["Si", 0.0, 0.3333, 0.4294], ["C", 1.0, 0.5, 0.4159], ["C", 0.1667, 0.8333, 0.4159], ["C", 0.0, 0.0, 0.4159], ["C", 0.1667, 0.3333, 0.4159], ["C", 0.3333, 0.6667, 0.4159], ["C", 0.3333, 0.1667, 0.4159], ["C", 0.5, 0.5, 0.4159], ["C", 0.6667, 0.8333, 0.4159], ["C", 0.5, 1.0, 0.4159], ["C", 0.6667, 0.3333, 0.4159], ["C", 0.8333, 0.6667, 0.4159], ["C", 0.8333, 0.1667, 0.4159], ["Si", 1.0, 0.5, 0.375], ["Si", 0.1667, 0.8333, 0.375], ["Si", 0.0, 0.0, 0.375], ["Si", 0.1667, 0.3333, 0.375], ["Si", 0.3333, 0.6667, 0.375], ["Si", 0.3333, 0.1667, 0.375], ["Si", 0.5, 0.5, 0.375], ["Si", 0.6667, 0.8333, 0.375], ["Si", 0.5, 1.0, 0.375], ["Si", 0.6667, 0.3333, 0.375], ["Si", 0.8333, 0.6667, 0.375], ["Si", 0.8333, 0.1667, 0.375], ["C", 0.1667, 0.6667, 0.3613], ["C", 0.3333, 0.0, 0.3613], ["C", 0.1667, 0.1667, 0.3613], ["C", 0.3333, 0.5, 0.3613], ["C", 0.5, 0.8333, 0.3613], ["C", 0.5, 0.3333, 0.3613], ["C", 0.6667, 0.6667, 0.3613], ["C", 0.8333, 0.0, 0.3613], ["C", 0.6667, 0.1667, 0.3613], ["C", 0.8333, 0.5, 0.3613], ["C", 0.0, 0.8333, 0.3613], ["C", 0.0, 0.3333, 0.3613], ["H", 0.1667, 0.6667, 0.3382], ["H", 0.3333, 0.0, 0.3382], ["H", 0.1667, 0.1667, 0.3382], ["H", 0.3333, 0.5, 0.3382], ["H", 0.5, 0.8333, 0.3382], ["H", 0.5, 0.3333, 0.3382], ["H", 0.6667, 0.6667, 0.3382], ["H", 0.8333, 0.0, 0.3382], ["H", 0.6667, 0.1667, 0.3382], ["H", 0.8333, 0.5, 0.3382], ["H", 0.0, 0.8333, 0.3382], ["H", 0.0, 0.3333, 0.3382], ["Si", 0.9978, 0.4979, 0.0007], ["Si", 0.1668, 0.8302, 0.0012], ["Si", 0.001, 1.0, 0.002], ["Si", 0.1646, 0.3317, 0.0002], ["Si", 0.3298, 0.6627, 0.0009], ["Si", 0.3269, 0.1634, 0.9993], ["Si", 0.4992, 0.5023, 0.9983], ["Si", 0.6719, 0.8345, 0.9998], ["Si", 0.4996, 0.9993, 0.9986], ["Si", 0.6656, 0.3292, 0.9981], ["Si", 0.8338, 0.6642, 0.9999], ["Si", 0.8315, 0.1628, 0.0008], ["C", 0.1659, 0.664, 0.0149], ["C", 0.3331, 0.9993, 0.0129], ["C", 0.1659, 0.1667, 0.0144], ["C", 0.3325, 0.4988, 0.0136], ["C", 0.5003, 0.8313, 0.0115], ["C", 0.4982, 0.3322, 0.0114], ["C", 0.667, 0.6663, 0.0132], ["C", 0.833, 0.9986, 0.015], ["C", 0.6655, 0.1642, 0.0132], ["C", 0.831, 0.4964, 0.0131], ["C", 0.0009, 0.832, 0.0135], ["C", 0.9974, 0.331, 0.0133], ["Si", 0.1665, 0.6659, 0.0551], ["Si", 0.3335, 0.0002, 0.0541], ["Si", 0.1668, 0.1669, 0.0547], ["Si", 0.3334, 0.4997, 0.0544], ["Si", 0.5002, 0.8329, 0.0539], ["Si", 0.4996, 0.3332, 0.0534], ["Si", 0.6665, 0.6665, 0.0542], ["Si", 0.8329, 0.9995, 0.0551], ["Si", 0.6663, 0.1664, 0.0541], ["Si", 0.8324, 0.4988, 0.0541], ["Si", 0.0002, 0.833, 0.0545], ["Si", 0.9992, 0.3328, 0.0544], ["C", 0.1667, 0.5, 0.068], ["C", 0.3333, 0.8333, 0.068], ["C", 0.1667, 1.0, 0.068], ["C", 0.3333, 0.3333, 0.068], ["C", 0.5, 0.6667, 0.068], ["C", 0.5, 0.1667, 0.068], ["C", 0.6667, 0.5, 0.068], ["C", 0.8333, 0.8333, 0.068], ["C", 0.6667, 1.0, 0.068], ["C", 0.8333, 0.3333, 0.068], ["C", 0.0, 0.6667, 0.068], ["C", 0.0, 0.1667, 0.068], ["Si", 0.1667, 0.5, 0.1089], ["Si", 0.3333, 0.8333, 0.1089], ["Si", 0.1667, 1.0, 0.1089], ["Si", 0.3333, 0.3333, 0.1089], ["Si", 0.5, 0.6667, 0.1089], ["Si", 0.5, 0.1667, 0.1089], ["Si", 0.6667, 0.5, 0.1089], ["Si", 0.8333, 0.8333, 0.1089], ["Si", 0.6667, 1.0, 0.1089], ["Si", 0.8333, 0.3333, 0.1089], ["Si", 0.0, 0.6667, 0.1089], ["Si", 0.0, 0.1667, 0.1089], ["C", 0.1667, 0.6667, 0.1226], ["C", 0.3333, 0.0, 0.1226], ["C", 0.1667, 0.1667, 0.1226], ["C", 0.3333, 0.5, 0.1226], ["C", 0.5, 0.8333, 0.1226], ["C", 0.5, 0.3333, 0.1226], ["C", 0.6667, 0.6667, 0.1226], ["C", 0.8333, 0.0, 0.1226], ["C", 0.6667, 0.1667, 0.1226], ["C", 0.8333, 0.5, 0.1226], ["C", 0.0, 0.8333, 0.1226], ["C", 0.0, 0.3333, 0.1226], ["Si", 0.1667, 0.6667, 0.1634], ["Si", 0.3333, 0.0, 0.1634], ["Si", 0.1667, 0.1667, 0.1634], ["Si", 0.3333, 0.5, 0.1634], ["Si", 0.5, 0.8333, 0.1634], ["Si", 0.5, 0.3333, 0.1634], ["Si", 0.6667, 0.6667, 0.1634], ["Si", 0.8333, 0.0, 0.1634], ["Si", 0.6667, 0.1667, 0.1634], ["Si", 0.8333, 0.5, 0.1634], ["Si", 0.0, 0.8333, 0.1634], ["Si", 0.0, 0.3333, 0.1634], ["C", 1.0, 0.5, 0.1769], ["C", 0.1667, 0.8333, 0.1769], ["C", 0.0, 0.0, 0.1769], ["C", 0.1667, 0.3333, 0.1769], ["C", 0.3333, 0.6667, 0.1769], ["C", 0.3333, 0.1667, 0.1769], ["C", 0.5, 0.5, 0.1769], ["C", 0.6667, 0.8333, 0.1769], ["C", 0.5, 1.0, 0.1769], ["C", 0.6667, 0.3333, 0.1769], ["C", 0.8333, 0.6667, 0.1769], ["C", 0.8333, 0.1667, 0.1769], ["Si", 1.0, 0.5, 0.2179], ["Si", 0.1667, 0.8333, 0.2179], ["Si", 0.0, 0.0, 0.2179], ["Si", 0.1667, 0.3333, 0.2179], ["Si", 0.3333, 0.6667, 0.2179], ["Si", 0.3333, 0.1667, 0.2179], ["Si", 0.5, 0.5, 0.2179], ["Si", 0.6667, 0.8333, 0.2179], ["Si", 0.5, 1.0, 0.2179], ["Si", 0.6667, 0.3333, 0.2179], ["Si", 0.8333, 0.6667, 0.2179], ["Si", 0.8333, 0.1667, 0.2179], ["C", 0.1667, 0.6667, 0.2315], ["C", 0.3333, 0.0, 0.2315], ["C", 0.1667, 0.1667, 0.2315], ["C", 0.3333, 0.5, 0.2315], ["C", 0.5, 0.8333, 0.2315], ["C", 0.5, 0.3333, 0.2315], ["C", 0.6667, 0.6667, 0.2315], ["C", 0.8333, 0.0, 0.2315], ["C", 0.6667, 0.1667, 0.2315], ["C", 0.8333, 0.5, 0.2315], ["C", 0.0, 0.8333, 0.2315], ["C", 0.0, 0.3333, 0.2315], ["H", 0.1667, 0.6667, 0.2547], ["H", 0.3333, 0.0, 0.2547], ["H", 0.1667, 0.1667, 0.2547], ["H", 0.3333, 0.5, 0.2547], ["H", 0.5, 0.8333, 0.2547], ["H", 0.5, 0.3333, 0.2547], ["H", 0.6667, 0.6667, 0.2547], ["H", 0.8333, 0.0, 0.2547], ["H", 0.6667, 0.1667, 0.2547], ["H", 0.8333, 0.5, 0.2547], ["H", 0.0, 0.8333, 0.2547], ["H", 0.0, 0.3333, 0.2547], ["Ga", 0.6521, 0.7537, 0.8855], ["Ga", 0.9238, 0.5839, 0.8386], ["O", 0.869, 0.8507, 0.7757], ["O", 0.7969, 0.2104, 0.7037], ["O", 0.0141, 0.9863, 0.8704], ["O", 0.9772, 0.6117, 0.6848], ["O", 0.017, 0.4788, 0.8432], ["O", 0.0054, 0.9307, 0.7253], ["O", 0.1696, 0.806, 0.9659], ["O", 0.8613, 0.1291, 0.8206], ["Ga", 0.4726, 0.7257, 0.8307], ["Ga", 0.174, 0.5722, 0.8149], ["O", 0.3608, 0.6993, 0.7971], ["O", 0.1599, 0.6707, 0.9174], ["O", 0.7287, 0.7088, 0.7271], ["O", 0.8608, 0.7847, 0.6777], ["O", 0.7463, 0.7062, 0.9098], ["O", 0.2995, 0.6474, 0.9636], ["N", 0.6483, 0.3415, 0.6291], ["Si", 0.1967, 0.3268, 0.8897], ["O", 0.1063, 0.3825, 0.7999], ["Ga", 0.9907, 0.295, 0.8368], ["O", 0.8911, 0.0356, 0.9183], ["O", 0.2021, 0.9179, 0.8238], ["O", 0.0267, 0.2379, 0.7309], ["O", 0.9463, 0.6847, 0.7478], ["Si", 0.8728, 0.115, 0.715], ["O", 0.6282, 0.4989, 0.6745], ["O", 0.3142, 0.4883, 0.712], ["Si", 0.7657, 0.7424, 0.8006], ["Ga", 0.5797, 0.1562, 0.9404], ["O", 0.7945, 0.631, 0.6274], ["N", 0.0128, 0.4968, 0.63], ["O", 0.5755, 0.1605, 0.7378], ["O", 0.7097, 0.8552, 0.963], ["O", 0.3091, 0.3651, 0.8633], ["Ga", 0.9546, 0.4537, 0.7054], ["O", 0.2262, 0.2374, 0.9152], ["N", 0.0257, 0.2411, 0.8755], ["O", 0.2609, 0.4876, 0.9074], ["Si", 0.1553, 0.6596, 0.9523], ["O", 0.1463, 0.3384, 0.6274], ["O", 0.7538, 0.9533, 0.8728], ["O", 0.1628, 0.8192, 0.6294], ["O", 0.0436, 0.3777, 0.6777], ["Si", 0.6571, 0.2376, 0.7082], ["O", 0.6752, 0.8544, 0.6283], ["O", 0.6068, 0.8788, 0.6799], ["Ga", 0.1111, 0.6658, 0.6539], ["O", 0.5742, 0.0193, 0.7825], ["O", 0.682, 0.5755, 0.7895], ["O", 0.157, 0.9635, 0.9197], ["Ga", 0.6328, 0.8174, 0.7167], ["O", 0.3473, 0.6775, 0.6279], ["O", 0.5366, 0.1649, 0.684], ["Si", 0.4805, 0.4458, 0.8562], ["O", 0.1681, 0.3396, 0.9653], ["Si", 0.6291, 0.4218, 0.8069], ["Ga", 0.7876, 0.004, 0.6538], ["Ga", 0.3652, 0.9616, 0.8429], ["O", 0.5012, 0.9987, 0.9633], ["O", 0.8314, 0.6625, 0.9651], ["Ga", 0.0206, 0.3533, 0.7633], ["O", 0.8229, 0.2674, 0.7685], ["O", 0.7601, 0.4147, 0.7123], ["O", 0.6376, 0.1406, 0.9018], ["Ga", 0.5207, 0.1684, 0.6459], ["O", 0.0156, 0.7254, 0.8678], ["O", 0.0157, 0.5172, 0.9651], ["Si", 0.6443, 0.4938, 0.6406], ["Si", 0.0809, 0.6693, 0.7602], ["O", 0.7589, 0.9871, 0.7354], ["O", 0.3263, 0.1468, 0.6296], ["O", 0.5941, 0.2854, 0.7865], ["O", 0.5698, 0.4182, 0.8809], ["O", 0.2783, 0.7233, 0.6799], ["Ga", 0.5371, 0.2345, 0.8838], ["Ga", 0.6806, 0.0003, 0.8149], ["O", 0.4655, 0.1517, 0.8507], ["Si", 0.2694, 0.1239, 0.9299], ["Ga", 0.2792, 0.6352, 0.7159], ["Ga", 0.1744, 0.3275, 0.6966], ["O", 0.2358, 0.2486, 0.6705], ["N", 0.4989, 0.5287, 0.9611], ["Ga", 0.3052, 0.6765, 0.8884], ["O", 0.1388, 0.9813, 0.675], ["N", 0.5244, 0.9226, 0.8413], ["Ga", 0.449, 0.8093, 0.6554], ["O", 0.051, 0.6231, 0.7945], ["N", 0.9218, 0.0553, 0.6852], ["Si", 0.8856, 0.7973, 0.7442], ["O", 0.872, 0.7462, 0.8265], ["O", 0.6679, 0.3174, 0.9629], ["N", 0.853, 0.1818, 0.6325], ["O", 0.0396, 0.035, 0.6289], ["Ga", 0.3201, 0.478, 0.9456], ["O", 0.7465, 0.4399, 0.8307], ["O", 0.435, 0.1752, 0.9191], ["Si", 0.182, 0.1073, 0.6509], ["Ga", 0.6802, 0.6483, 0.9451], ["Si", 0.6505, 0.1907, 0.7692], ["Ga", 0.5791, 0.9699, 0.881], ["Si", 0.9837, 0.9345, 0.6903], ["O", 0.9922, 0.0088, 0.9668], ["Ga", 0.4141, 0.8382, 0.7678], ["O", 0.506, 0.4977, 0.6262], ["O", 0.6587, 0.8069, 0.8091], ["O", 0.2991, 0.1483, 0.9644], ["Si", 0.9263, 0.0585, 0.8834], ["Si", 0.857, 0.0119, 0.9518], ["O", 0.8295, 0.1386, 0.965], ["Ga", 0.0444, 0.885, 0.8433], ["O", 0.4949, 0.993, 0.6306], ["O", 0.4565, 0.7669, 0.7349], ["N", 0.0839, 0.5303, 0.7391], ["O", 0.293, 0.6214, 0.8499], ["Ga", 0.7959, 0.6049, 0.6932], ["O", 0.3185, 0.8666, 0.8808], ["O", 0.4844, 0.3986, 0.8233], ["O", 0.5032, 0.7851, 0.8994], ["Ga", 0.1413, 0.8193, 0.8978], ["O", 0.5505, 0.6266, 0.8552], ["O", 0.2394, 0.8109, 0.7556], ["Si", 0.0071, 0.3439, 0.6422]]}, "definitions": "The barrier for holes is the channel's valence edge less the insulator's, and that for electrons is the insulator's conduction edge less the channel's. By our own rule, the glass's valence edge passes over one filled level for every 20 anions, which in oxides usually puts it 0.2 to 0.7 eV under the highest, and with nitrogen can put it further. Its conduction edge passes over up to as many empty levels that are spread over fewer than ten atoms.", "run_times": ["r²SCAN and HSE06 on the channel's crystal (8 atoms): 8 s on 16 vCPUs (Intel Xeon).", "melt, quench and vibrations of the glass with PET-MAD, 6 runs (118 atoms): 1,770 to 1,941 s each on 4 vCPUs (Intel Xeon).", "r²SCAN relaxation of the glass in the DFT code, 6 runs (118 atoms): 139 to 835 s each on 16 vCPUs (AMD EPYC).", "levels of the glass in the DFT code, once with HSE06 and twice with dielectric-dependent PBE0, 6 runs (118 atoms): 294 to 612 s each on 16 vCPUs (AMD EPYC).", "melt and quench of the insulator on the channel with PET-MAD, 10 runs (292 atoms): 551 to 3,168 s each on 16 vCPUs (AMD EPYC, Intel Xeon).", "r²SCAN relaxation of the stack in the DFT code, 10 runs (388 atoms): 219 to 612 s each on 16 vCPUs (Intel Xeon)."]}